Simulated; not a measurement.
{"formula": "CdCN2", "space_group": "R-3m", "property": "point defect", "of": {"defect": "N on Cd's site"}, "method": {"name": "r²SCAN supercell at one k-point, searched from several starting structures in PBEsol, corrected for its size, and set against HSE06's band edges", "program": "VASP 6.6.1, with our DFT code for the band edges and the permittivity, and pydefect 0.10.1 for the correction", "known_error": "This sort of defect wasn't checked systematically, but donors' levels deeper than 0.1 eV were 0.4 eV from measured ones on average, and anion vacancies' 0.6 eV; formation energies were 0.5 eV off for Schottky and Frenkel pairs, nearly all in halides, and a like calculation of neutral oxygen vacancies was 0.8 eV off."}, "notes": ["Charges from +3 to −1 were calculated, in a supercell of 64 atoms whose images lie 9.5 Å apart. There, at one mean-value k-point, away from Γ, VASP relaxed 15 defect structures with PBEsol, and then, with r²SCAN, the best at each charge that the defect held. A relaxation stops, often at its first step in the second functional, once it is predicted to gain under 4 meV more in the first or 8 meV in the second, and that gain is counted. One that runs out of steps may have up to 50 meV left. The size correction (after Kumagai and Oba) uses a static permittivity of 8.1 to 16.9 by axis.", "The remaining notes are on the crystal's structure and ground state.", "The gap in r²SCAN is typically 20 to 30% too narrow, by our tests."], "caution": "Some of these results are doubtful; see the notes after them.", "values": {"host_band_gap_eV": 3.63, "stable_charges": null, "transition_levels": [{"charges": "+1/-1", "above_valence_band_eV": 0.13, "below_conduction_band_eV": 3.5}], "formation_energy_with_fermi_level_at_valence_band_top_eV": {"+1": 4.94, "-1": 5.19}, "formation_energy_with_fermi_level_in_mid_gap_eV": 3.38, "growth_for_these_energies": {"chemical_potentials_from_elements_at_0_K_eV": {"N": -0.04, "Cd": 0.0}, "in_equilibrium_with": ["elemental C", "elemental Cd"]}}, "structure": {"cell": {"a": 3.547, "c": 14.549}, "sites": [["Cd", "3a", 0, 0, 0], ["C", "3b", 0, 0, 0.5], ["N", "6c", 0, 0, 0.4156]], "relaxed_in": "r²SCAN", "starting_structure": "a measured one from the Crystallography Open Database"}, "ground_state": {"method": "r²SCAN", "program": "our DFT code", "energy_above_hull_meV_per_atom": 0, "magnetic_order": "none"}, "notes_on_the_results": {"notes": ["Aligned by the mean electrostatic potential, HSE06's valence-band top lies 0.48 eV below r²SCAN's, and its conduction-band bottom 0.36 eV above r²SCAN's, whose gap is 2.79 eV with the supercell's settings. Unless it is said below, a deep level stays put while those edges move, so its depth changes by that edge's shift.", "The level (+1/−1) takes more than one electron at once, but there the charge 0 lies 0.04 eV higher by a hydrogen-like estimate, so near that a negative U isn't shown.", "At a charge of +1, it has 2 N at 1.32 Å, where Cd had 6 N at 2.37 Å (of which 4 N are now 2.82 to 3.24 Å away), and lies 0.9 Å off the site. At a charge of −1, it has 1 N at 1.11 Å, where Cd had 6 N at 2.37 Å (of which 5 N are now 2.63 to 3.25 Å away), and lies 0.6 Å off the site, and 2 N atoms have moved 1.7 Å off their sites.", "By these energies the crystal can't form from N₂ at 1000 K and 1 bar (−1.03 eV for N), so the growth that needs the least of that gas is taken, whether or not it is the best.", "A separate search, for the crystal's doping limits, found this defect lower, with a formation energy at the valence-band top of 11.73 eV at a charge of −3. So which charges are stable isn't settled, nor is any level or energy that this undercuts.", "These numbers aren't settled, and are only for information. The charges that came out stable are +1 and −1.", "The level (+1/−1) lies inside r²SCAN's own valence band, and would leave the gap if it moved with that edge to HSE06's. Places off the site weren't searched at a charge of +3, and so small an ion may lie lower at one. Only the nearest neighbours are listed, so longer bonds may be left out. HSE06 often makes so wide a gap too narrow, by a few tenths of an eV or, in the widest, by over 2 eV, so levels may lie further from one edge or both than is given, and one just inside the true gap may be missed. The edges' error also passes into the formation energies of charged states, and of those with a shallow or localised carrier."]}, "run_times": {"this_property": ["Our DFT code, r²SCAN single point (4 atoms, 196 k-points): 4 s on 4 vCPUs (AMD EPYC).", "Our DFT code, HSE06 single point with band energies (4 atoms, 196 k-points, bands at 2 k-points): 13 s on 16 vCPUs (AMD EPYC).", "Our DFT code, r²SCAN single point with band energies (4 atoms, 320 k-points, bands at 4 k-points): 4 s on 4 vCPUs (AMD EPYC).", "Our DFT code, r²SCAN DFPT Γ-point phonons, permittivity and Born charges with their ground state (4 atoms, 320 k-points, further k-points of its own for the field's response): 14 s on 4 vCPUs (AMD EPYC).", "pydefect, finite-size charge corrections, 19 runs: 2 to 3 s each on 4 vCPUs, summing to 51 s.", "Its runs, timed or not, include those on the perfect crystal, and any on an element, but not those behind its hull of competing phases."]}}